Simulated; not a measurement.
{"formula": "CaLa2Pd4As4", "space_group": "Pmmm", "property": "electric field gradients and quadrupole couplings", "method": {"name": "r²SCAN", "program": "dft", "known_error": "In our tests on 74 crystals, 83 quadrupole couplings of various elements lay typically 10% from the measured ones, and within 25% four times in five, though small ones can be far off."}, "notes": ["The gradients are for atoms at rest. Vzz is the tensor's principal value of largest size. A coupling is the size of eQVzz/h, for the isotope's tabulated quadrupole moment Q (Stone, IAEA, INDC(NDS)-0833, 2021). A site's number counts its element's sites in the structure's order."], "caution": "Some of these results are doubtful; see the notes after them.", "values": {"sites": {"Ca": {"Vzz_1e21_V_per_m2": 1.24, "asymmetry": 0.42, "isotope": "43Ca", "quadrupole_coupling_size_MHz": 1.22, "highest_NQR_line_MHz": 0.257}, "La": {"Vzz_1e21_V_per_m2": 1.78, "asymmetry": 0.11, "isotope": "139La", "quadrupole_coupling_size_MHz": 8.86, "highest_NQR_line_MHz": 1.9}, "Pd1": {"Vzz_1e21_V_per_m2": null}, "Pd2": {"Vzz_1e21_V_per_m2": null}, "Pd3": {"Vzz_1e21_V_per_m2": null}, "As1": {"Vzz_1e21_V_per_m2": 5.67, "asymmetry": 0.4, "Vzz_axis": "along c (towards a neighbouring Pd)", "isotope": "75As", "quadrupole_coupling_size_MHz": 42.7, "highest_NQR_line_MHz": 21.9}, "As2": {"Vzz_1e21_V_per_m2": 19.4, "asymmetry": 0.32, "Vzz_axis": "along c (towards a neighbouring As)", "isotope": "75As", "quadrupole_coupling_size_MHz": 146, "highest_NQR_line_MHz": 74.3}}}, "structure": {"cell": {"a": 4.153, "b": 4.323, "c": 12.736}, "sites": [["Ca", "1a", 0, 0, 0], ["La", "2r", 0, 0.5, 0.2956], ["Pd", "1c", 0, 0, 0.5], ["Pd", "1h", 0.5, 0.5, 0.5], ["Pd", "2s", 0.5, 0, 0.1869], ["As", "2s", 0.5, 0, 0.3818], ["As", "2t", 0.5, 0.5, 0.0983]], "relaxed_in": "r²SCAN", "starting_structure": "a calculated one, made by putting other elements into a structure from the Materials Project or the Crystallography Open Database and relaxing it with the learned potential PET-OMat"}, "ground_state": {"method": "r²SCAN", "program": "dft", "energy_above_hull_meV_per_atom": 18, "magnetic_order": "none"}, "notes_on_the_results": {"notes": ["In 10²¹ V/m², Vzz comes out as +3.03 (asymmetry 0.37) at Pd1, +2.75 (asymmetry 0.73) at Pd2 and +13.6 (asymmetry 0.23) at Pd3. That isn't given as a value, since it's what is left of large parts that cancel, on which our codes have disagreed.", "By Löwdin's projections, As1's p orbital along the axis of Vzz holds 1.18 electrons, and the two across it 1.27 each on average; As2's p orbital along the axis of Vzz holds 1.02 electrons, and the two across it 1.40 each on average. These counts move charge from anions to cations, so they compare only between sites with like neighbours, and to about 0.03 electron. In our tests such counts followed large changes of a gradient, but not always those of about 10%.", "At Ca and La, a coarser mesh of k-points may change the gradient by up to a quarter, or by 0.04 × 10²¹ V/m² where it is small."]}, "run_times": {"this_property": ["r²SCAN single point with electric field gradients (11 atoms, 864 k-points): 21 s on 16 vCPUs (AMD EPYC).", "r²SCAN single point with electric field gradients (11 atoms, 378 k-points): 38 s on 4 vCPUs (AMD EPYC).", "r²SCAN single point (11 atoms, 378 k-points): 60 s on 4 vCPUs (AMD EPYC).", "Together these used 12 vCPU-minutes."]}}